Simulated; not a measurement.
{"formula": "ScPt2Sn", "space_group": "Fm-3m", "property": "Raman spectrum", "method": {"name": "harmonic modes at Γ, from force constants by perturbation theory in r²SCAN", "program": "The DFT code, with our own scripts for the modes and their symmetries", "known_error": "In our tests on 8 metals, half of 23 measured Raman lines were met within 2.1%, but three were 13 to 15% off."}, "notes": ["The k-points can move a metal's low modes far: in our tests a denser mesh raised one by half in one metal, and made a large imaginary one real in another.", "The values leave out spin–orbit coupling.", "The remaining notes are on the crystal's structure and ground state.", "A real form can lie above another if it is made at high pressure or temperature. DFT can also misrank two forms, as r²SCAN puts rutile above anatase, and hcp Co above bcc."], "caution": "Some of these results are doubtful; see the notes after them.", "values": {"lines_allowed_by_symmetry": 1, "strongest_line_cm-1": null, "strongest_line_percent_of_area": null, "strongest_line_efficiency_1e-9_per_cm_per_sr": null, "total_efficiency_1e-9_per_cm_per_sr": null, "lines": [{"frequency_cm-1": 29, "symmetry": "T2g", "kinetic_energy_and_motion": "Pt 100%"}], "optical_modes_by_where_symmetry_allows_them": {"Raman": "T2g", "infrared": "2T1u"}}, "structure": {"cell": {"a": 6.569}, "sites": [["Sc", "4a", 0, 0, 0], ["Pt", "8c", 0.25, 0.25, 0.25], ["Sn", "4b", 0.5, 0.5, 0.5]], "relaxed_in": "r²SCAN", "starting_structure": "a measured one from the Crystallography Open Database"}, "ground_state": {"method": "r²SCAN", "program": "dft", "energy_above_hull_meV_per_atom": 97, "magnetic_order": "none"}, "notes_on_the_results": {"notes": ["There is no first-order Raman line above 50 cm⁻¹. Weaker scattering by pairs of phonons isn't calculated.", "Its harmonic spectrum, by frozen waves, has a mode of 46i cm⁻¹ at X, so the crystal may distort at 0 K, and all of this is for the undistorted structure.", "The remaining notes are on the crystal's structure and ground state.", "Another structure of this formula, one built by analogy with a form of YPt₂Sn, in space group P6_3/mmc, lies 81 meV per atom below the crystal."]}, "run_times": {"this_property": ["r²SCAN DFPT Γ-point phonons with their ground state (4 atoms, 14×14×14 k-mesh): 1.8 min on 16 vCPUs (AMD EPYC)."]}}